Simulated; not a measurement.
{"formula": "La2MgRh3Ga4", "space_group": "P-4m2", "property": "relaxed structure and formation energy", "method": {"name": "r²SCAN", "program": "dft", "known_error": "On alloys and other crystals with few anions or none in our tests, it missed measured formation enthalpies by 0.05 eV per atom and volumes by 1.5% on average. Its competing phases and elements may have used any of our builds. Put on one zero, their energies agreed within 0.13 meV per atom in nine of ten, but about one magnetic run in fifty ended in another state."}, "notes": ["A learned potential took the relaxation's first steps, and DFT finished it. No distortion of lower symmetry was looked for, except any that an order of spins or orbitals brings, so the crystal may be unstable against one.", "The hull is built from a list of measured and predicted phases of these elements, in the same method. Most of those were relaxed by a learned potential and then loosely by DFT, which in a few left the potential's cell as it was.", "In our tests the cohesive energies of 22 transition metals missed by 0.4 eV per atom on average, and a compound carries its elements' errors in proportion.", "The states at the Fermi level are averaged over about 0.1 eV.", "A label such as Rh1 counts that element's sites, in the structure's order.", "The formation energy is relative to double hcp La, hcp Mg, fcc Rh and α-Ga.", "Our list of phases has no other structure of this formula, so none was compared."], "values": {"formation_energy_eV_per_atom": -0.729, "energy_above_hull_meV_per_atom": 83, "cohesive_energy_eV_per_atom": 4.45, "band_gap_eV": 0.0, "states_at_fermi_level_per_eV_per_atom": 0.72, "unenhanced_sommerfeld_coefficient_mJ_per_K2_per_mol_of_atoms": 1.7, "density_g_per_cm3": 7.55, "volume_Å3_per_atom": 19.58, "magnetic_order": "none", "dimensions_of_bonding": 3, "is_polar": false, "nearest_neighbours_Å": {"Rh–Ga": 2.53, "Mg–Ga": 2.63, "La–Rh": 3.18}, "neighbours": {"La": "6 Rh (4 at 3.18 and 2 at 3.64 Å), 8 Ga (4 at 3.26 and 4 at 3.35 Å) and 2 Mg at 3.64 Å", "Mg": "4 Ga at 2.63 Å, 4 Rh at 2.95 Å and 4 La at 3.64 Å", "Rh1": "4 Ga at 2.63 Å, 4 Mg at 2.95 Å and 4 La at 3.64 Å", "Rh2": "5 Ga (4 at 2.53 and 1 at 2.58 Å) and 4 La at 3.18 Å", "Ga1 and Ga2": "4 Rh at 2.53 Å, 4 Ga at 2.95 Å and 4 La at 3.35 Å [distorted cuboctahedron]", "Ga3": "3 Rh (1 at 2.58 and 2 at 2.63 Å), 2 Mg at 2.63 Å and 4 La at 3.26 Å"}, "lowest_mixture_of_other_formulas": [{"formula": "LaRh2Ga2", "space_group": "I4/mmm", "share_of_atoms": 0.5, "formation_energy_eV_per_atom": -0.9, "structure_is_from": "OQMD"}, {"formula": "LaGa2", "space_group": "P6/mmm", "share_of_atoms": 0.2, "formation_energy_eV_per_atom": -0.819, "structure_is_from": "the Materials Project"}, {"formula": "Mg3Rh2Ga", "space_group": "Fd-3m", "share_of_atoms": 0.2, "formation_energy_eV_per_atom": -0.551, "structure_is_by_analogy": true}, {"formula": "LaRhGa", "space_group": "Pnma", "share_of_atoms": 0.1, "formation_energy_eV_per_atom": -0.883, "structure_is_by_analogy": true}], "energy_above_that_mixture_meV_per_atom": 83}, "structure": {"cell": {"a": 4.177, "c": 11.219}, "sites": [["La", "2g", 0, 0.5, 0.2663], ["Mg", "1a", 0, 0, 0], ["Rh", "1b", 0.5, 0.5, 0], ["Rh", "2g", 0, 0.5, 0.6277], ["Ga", "1c", 0.5, 0.5, 0.5], ["Ga", "1d", 0, 0, 0.5], ["Ga", "2g", 0, 0.5, 0.8572]], "relaxed_in": "r²SCAN", "before_relaxation": {"source": "a calculated one from the Alexandria database", "space_group": "P-4m2", "cell": {"a": 4.165, "c": 11.458}, "sites": [["La", "2g", 0, 0.5, 0.2676], ["Mg", "1a", 0, 0, 0], ["Rh", "1b", 0.5, 0.5, 0], ["Rh", "2g", 0, 0.5, 0.6312], ["Ga", "1c", 0.5, 0.5, 0.5], ["Ga", "1d", 0, 0, 0.5], ["Ga", "2g", 0, 0.5, 0.8568]]}}, "notes_on_the_results": {"notes": ["No lower state came from starting with parallel spins."]}, "run_times": {"relaxation_and_ground_state": ["The learned potential PET-MAD, first guess at the structure, which DFT may not use (10 atoms): 15 s on 4 vCPUs (AMD EPYC).", "r²SCAN single point, 5 runs (10 atoms): from 9 s (196 k-points, light settings) to 35 s (432 k-points) on 4 vCPUs, summing to 2.0 min.", "r²SCAN relaxation (10 atoms, 196 k-points, 5 steps): 26 s on 4 vCPUs (AMD EPYC).", "r²SCAN relaxation (10 atoms, 432 k-points, 4 steps): 12 s on 16 vCPUs (AMD EPYC).", "r²SCAN single point with band energies (10 atoms, 256 k-points, bands at 121 k-points): 13 s on 16 vCPUs (Intel Xeon).", "Together these used 18 vCPU-minutes."]}}